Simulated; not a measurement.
{"formula": "MgZn3Se4", "space_group": "P-43m", "property": "a dopant's or impurity's charge states, levels and formation energy", "of": {"defect": "Sb on Zn's site"}, "series": ["Guests on Zn's site in MgZn3Se4 (P-43m)", "Sb on Zn's site in different crystals"], "results": {"r²SCAN": {"method": {"name": "r²SCAN supercell at one k-point, searched from several starting structures in PBEsol, corrected for its size, and set against HSE06's band edges, with the energies of the states that are stable or nearly so from a larger supercell of 96 atoms", "program": "VASP 6.6.1 for the supercells and the alignment of the band edges, and our DFT code for the host's permittivities, gap in HSE06 and competing phases, with our own scripts for the search, the relaxations and the size correction", "known_error": "As it's run here, against 16 measured levels of s and p elements on a site (12 in Si or Ge), this method was 0.09 eV off on average, or 7% of the gap (34% at worst), where guessing mid-gap is 31% off. That passed our mark. It gave no value for 2 more. The tests of the method as it's run here weren't blind: the calculation, and our rules for which values count, were refined after results on those cases had been seen, though nothing was fitted to them. Formation energies were checked only for 8 interstitial 3d metals in Si, and were 0.43 eV (16%) from measured ones on average, and mostly too low.", "formation_energies": "They are VASP's, all raised by 0.02 eV, which is our DFT code's difference from it on single points at a charge of +1, each with its own elements. That is because VASP's PAW files here are lighter."}, "values": {"host_band_gap_in_HSE06_eV": 2.64, "stable_charges": [2, 1, 0, -1], "transition_levels": [{"charges": "+2/+1", "above_valence_band_eV": 0.39, "below_conduction_band_eV": 2.25}, {"charges": "+1/0", "above_valence_band_eV": 1.94, "below_conduction_band_eV": 0.7}, {"charges": "0/-1", "above_valence_band_eV": 2.48, "below_conduction_band_eV": 0.16}], "formation_energy_with_fermi_level_at_valence_band_top_eV": {"+3": -0.2, "+2": -0.31, "+1": 0.08, "0": 2.02, "-1": 4.5, "-2": 7.52}, "formation_energy_with_fermi_level_in_mid_gap_eV": 1.4, "growth_for_these_energies": {"favours_the_defect": "most", "chemical_potentials_from_elements_at_0_K_eV": {"Sb": 0.0, "Zn": -1.21}, "in_equilibrium_with": ["the phases into which the crystal would decompose, in its place", "elemental Sb", "solid MgSb₂Se₄ (structure by analogy)", "solid ZnSe from the Materials Project", "solid MgSe from the Materials Project"]}, "unpaired_electrons": {"+2": 1, "+1": 0, "0": 1, "-1": 0}, "capture_of_a_carrier": {"charge_before": 0, "captures": "hole", "zero_phonon_line_eV": 1.94, "relaxation_energy_eV": 0.75, "mean_phonon_energy_meV": 15, "huang_rhys_factor": 50.0, "classical_barrier_to_nonradiative_capture_eV": 0.48, "emission_peak_if_radiative_eV": 1.2, "emission_width_at_300_K_eV": 0.47}}, "bader_charges": {"method": "Bader's partition of r²SCAN's density in our DFT code, on VASP's structures and spins, in units of e. They are usually much smaller than formal charges.", "by_the_cell's_charge": {"+2": {"guest": 1.08, "atom_that_it_replaces": 0.84, "nearest_neighbours": [{"element": "Se", "count": 4, "mean_charge": -0.84, "in_the_perfect_crystal": -1.04}]}, "+1": {"guest": 1.01, "atom_that_it_replaces": 0.84, "nearest_neighbours": [{"element": "Se", "count": 4, "mean_charge": -0.95, "in_the_perfect_crystal": -1.04}]}, "0": {"guest": 0.67, "atom_that_it_replaces": 0.84, "nearest_neighbours": [{"element": "Se", "count": 4, "mean_charge": -1.01, "in_the_perfect_crystal": -1.04}]}, "−1": {"guest": 0.44, "atom_that_it_replaces": 0.84, "nearest_neighbours": [{"element": "Zn", "count": 1, "mean_charge": 0.66, "in_the_perfect_crystal": 0.84}, {"element": "Se", "count": 3, "mean_charge": -1.03, "in_the_perfect_crystal": -1.04}]}}}, "second_code": {"method": "Our DFT code repeated the stable states in r²SCAN as single points on VASP's structures and spins, with its own PAW files and its own energies of the elements. It then searched each for a lower electronic state, with the spin free and the atoms held. The structures, the band edges, any change in a larger supercell and any hydrogen-like estimate are taken from the first calculation, so those aren't checked.", "levels_above_valence_band": {"(+2/+1)": {"VASP_eV": 0.39, "dft_eV": 0.41, "difference_as_percent_of_the_gap": 0.6}, "(+1/0)": {"VASP_eV": 1.94, "dft_eV": 1.94, "difference_as_percent_of_the_gap": 0.0}, "(0/−1)": {"VASP_eV": 2.48, "dft_eV": 2.48, "difference_as_percent_of_the_gap": 0.0}}, "formation_energy_from_the_elements_in_mid_gap": {"VASP_eV": 2.59, "dft_eV": 2.62, "difference_as_percent": 0.9}, "search_by_charge": {"+2": "It found no state more than 0.05 eV lower.", "+1": "It found no state more than 0.05 eV lower.", "0": "It found no state more than 0.05 eV lower.", "−1": "It found no state more than 0.05 eV lower."}}, "g0w0": {"method": "Our DFT code ran G₀W₀ from r²SCAN, without spin–orbit coupling, on the host's own cell, with a k-mesh of 3×3×3, and on the defect's closed shells, with the supercell's 48 sites and one k-point. A closed shell's quasiparticle gives the level with the atoms held, and our own code corrects that for the cell's size, taking its charge as a point. VASP's energy of the relaxation that follows is added where an electron leaves, and subtracted where one arrives. A level that takes several electrons at once is the mean of its steps. These levels weren't converged in the cell's size or checked against measurements, and a d or f level can depend strongly on the functional from which G₀W₀ starts.", "host's_gap_eV": 3.07, "levels": {"(+2/+1)": {"r²SCAN's_level_as_percent_of_HSE06's_gap": 15, "G₀W₀'s_level_above_its_valence_band_eV": 0.58, "as_percent_of_its_gap": 19, "steps": [{"from_charge": 1, "to_charge": 2, "G₀W₀'s_level_with_the_atoms_held_eV": 0.28, "r²SCAN's_relaxation_energy_eV": 0.3, "change_in_a_larger_supercell_eV": -0.01}]}, "(+1/0)": {"r²SCAN's_level_as_percent_of_HSE06's_gap": 74, "G₀W₀'s_level_above_its_valence_band_eV": 2.24, "as_percent_of_its_gap": 73, "steps": [{"from_charge": 1, "to_charge": 0, "G₀W₀'s_level_with_the_atoms_held_eV": 3.05, "r²SCAN's_relaxation_energy_eV": 0.84, "change_in_a_larger_supercell_eV": 0.03}]}, "(0/−1)": {"r²SCAN's_level_as_percent_of_HSE06's_gap": 94, "G₀W₀'s_level_above_its_valence_band_eV": 2.66, "as_percent_of_its_gap": 87, "steps": [{"from_charge": -1, "to_charge": 0, "G₀W₀'s_level_with_the_atoms_held_eV": 1.65, "r²SCAN's_relaxation_energy_eV": 0.9, "change_in_a_larger_supercell_eV": 0.11}]}}}}, "HSE06": {"method": {"name": "HSE06 supercell at one k-point, with the atoms relaxed from where r²SCAN left them after a search in PBEsol, and corrected for its size, with r²SCAN's changes of energy in a larger supercell of 96 atoms", "program": "Our DFT code, after the semilocal runs in VASP 6.6.1, with our own scripts for the search, the relaxations and the size correction", "known_error": "As it's run here, against 18 measured levels of s and p elements on a site (13 in Si or Ge), this method was 0.08 eV off on average, or 9% of the gap (36% at worst), and mostly too high, where guessing mid-gap is 32% off. That passed our mark. The tests of the method as it's run here weren't blind: the calculation, and our rules for which values count, were refined after results on those cases had been seen, though nothing was fitted to them."}, "values": {"host_band_gap_eV": 2.64, "stable_charges": [3, 2, 1, 0, -1], "transition_levels": [{"charges": "+3/+2", "above_valence_band_eV": 0.02, "below_conduction_band_eV": 2.62}, {"charges": "+2/+1", "above_valence_band_eV": 0.45, "below_conduction_band_eV": 2.19}, {"charges": "+1/0", "above_valence_band_eV": 1.96, "below_conduction_band_eV": 0.68}, {"charges": "0/-1", "above_valence_band_eV": 2.49, "below_conduction_band_eV": 0.15}], "capture_of_a_carrier": {"charge_before": 0, "captures": "hole", "zero_phonon_line_eV": 1.96, "relaxation_energy_eV": 0.79, "mean_phonon_energy_meV": 15, "huang_rhys_factor": 51.5, "classical_barrier_to_nonradiative_capture_eV": 0.44, "emission_peak_if_radiative_eV": 1.17, "emission_width_at_300_K_eV": 0.48}}}, "DD-RSH-CAM": {"method": {"name": "DD-RSH-CAM supercell at one k-point, with the atoms relaxed from where r²SCAN left them after a search in PBEsol, and corrected for its size, with r²SCAN's changes of energy in a larger supercell of 96 atoms", "program": "Our DFT code, after the semilocal runs in VASP 6.6.1, with our own scripts for the search, the relaxations and the size correction", "known_error": "As it's run here, against 16 measured levels of s and p elements on a site (13 in Si or Ge), this method was 0.10 eV off on average, or 10% of the gap (42% at worst), and mostly too high, where guessing mid-gap is 31% off. That passed our mark. It gave no value for 2 more. The tests of the method as it's run here weren't blind: the calculation, and our rules for which values count, were refined after results on those cases had been seen, though nothing was fitted to them."}, "values": {"host_band_gap_eV": 3.37, "stable_charges": [3, 2, 1, 0, -1], "transition_levels": [{"charges": "+3/+2", "above_valence_band_eV": 0.41, "below_conduction_band_eV": 2.96}, {"charges": "+2/+1", "above_valence_band_eV": 0.84, "below_conduction_band_eV": 2.53}, {"charges": "+1/0", "above_valence_band_eV": 2.31, "below_conduction_band_eV": 1.06}, {"charges": "0/-1", "above_valence_band_eV": 2.94, "below_conduction_band_eV": 0.43}], "capture_of_a_carrier": {"charge_before": 0, "captures": "hole", "zero_phonon_line_eV": 2.31, "relaxation_energy_eV": 0.78, "mean_phonon_energy_meV": 16, "huang_rhys_factor": 48.5, "classical_barrier_to_nonradiative_capture_eV": 0.75, "emission_peak_if_radiative_eV": 1.53, "emission_width_at_300_K_eV": 0.48}}}}, "agreement": "The functionals r²SCAN, HSE06 and DD-RSH-CAM agree that this defect can turn positive (a donor level) or negative (an acceptor level), but not on its charges: in r²SCAN it is stable at a charge of +2, +1, 0 and −1; in HSE06 and DD-RSH-CAM at +3, +2, +1, 0 and −1. A level counts here however deep it is, and needn't dope the crystal. Of the levels that can be compared, (+3/+2) differs most: HSE06 and DD-RSH-CAM put it 1% and 12% of the way up their gaps, and differ by 11% of the gap. These results aren't independent: the hybrids start from r²SCAN's structures and spins, or from each other's, and try no other charge, and r²SCAN takes HSE06's band edges.", "formation_energy_from_the_elements_in_mid_gap": {"about": "The guest comes from its element at 0 K, and any atom that it replaces returns to its own, so no compound limits their chemical potentials. The Fermi level is in the middle of HSE06's gap, and each method has its own lowest charge there. The elements have r²SCAN's structures and magnetic orders in each method, but for weak moments and moves worth under 0.05 eV, and any change that r²SCAN found in a larger supercell is added in each. Unless it's noted otherwise, the r²SCAN and rev-vdW-DF2 values are VASP's, shifted by our DFT code's difference from it on single points in r²SCAN. The HSE06 value comes from the same code and supercells as its levels, with no dispersion forces. The rev-vdW-DF2 value comes from single points in VASP on r²SCAN's structures and spins, at each charge within 0.5 eV of the lowest in r²SCAN. HSE06's and rev-vdW-DF2's formation energies haven't been checked against measurements.", "r²SCAN": {"program": "VASP, shifted towards our DFT code", "charge": 1, "energy_eV": 2.62}, "HSE06": {"program": "our DFT code", "charge": 1, "energy_eV": 2.81, "by_charge_with_fermi_level_at_valence_band_top_eV": {"+3": 1.02, "+2": 1.04, "+1": 1.49, "0": 3.45, "−1": 5.94}}, "rev-vdW-DF2": {"program": "VASP, shifted towards our DFT code", "charge": 1, "energy_eV": 2.28}, "agreement": {"on_the_sign": "they agree", "spread_eV": 0.53, "spread_as_percent_of_the_mean_size": 21}}, "explaining_quantities": {"about": "These are for the first supercell, and the charges that came out stable, except those whose energy is only an estimate. Each functional relaxes from the last one's structure, and stops once it's predicted to gain under 8 meV more (16 in r²SCAN, after its first step), so distances may be a few hundredths of an Å off its own minimum, or still the last one's. One k-point can split bonds that should be equal, by as much as 6% for a soft centre in a narrow gap, and so a splitting of that size doesn't show a real distortion. A guest's move off its site may be false too. Orbitals are Kohn–Sham ones at the supercell's one k-point, which misses the band edges, and count from that functional's own valence-band top with no correction for the cell's charge, so they aren't transition levels. The nearest atoms needn't all be bonded.", "host_band_edges_on_r²SCAN's_structure_with_the_mean_potentials_aligned": {"r²SCAN": {"valence_band_top_eV": 0.0, "conduction_band_bottom_eV": 2.12}, "HSE06": {"valence_band_top_eV": -0.35, "conduction_band_bottom_eV": 2.29}}, "host_static_permittivity_in_r²SCAN_principal_values": [8.8, 8.8, 8.8], "r²SCAN": {"moments_and_shares": "within VASP's atomic spheres", "nearest_atoms_of_the_replaced_atom_Å": {"Se": [2.46, 2.46, 2.47, 2.47]}, "by_charge": {"+2": {"no_atom_moved_in_this_functional": true, "nearest_atoms_Å": {"Se": [2.67, 2.67, 2.67, 2.68]}, "guest_off_its_site_Å": 0.0, "largest_move_of_a_host_atom_Å": 0.21, "the_cell's_moment_μB": 1, "moment_on_the_guest_μB": 0.09, "highest_filled_orbital": {"eV": 0.12, "percent_on_the_guest": 18}, "lowest_empty_orbital": {"eV": 0.59, "percent_on_the_guest": 18}}, "+1": {"no_atom_moved_in_this_functional": true, "nearest_atoms_Å": {"Se": [2.75, 2.76, 2.76, 2.76]}, "guest_off_its_site_Å": 0.01, "largest_move_of_a_host_atom_Å": 0.3, "the_cell's_moment_μB": 0, "highest_filled_orbital": {"eV": 0.44, "percent_on_the_guest": 16}, "lowest_empty_orbital": {"eV": 2.39, "percent_on_the_guest": 42}}, "0": {"no_atom_moved_in_this_functional": true, "nearest_atoms_Å": {"Se": [2.75, 2.75, 2.77, 3.18]}, "guest_off_its_site_Å": 0.74, "largest_move_of_a_host_atom_Å": 0.46, "the_cell's_moment_μB": 1, "moment_on_the_guest_μB": 0.3, "highest_filled_orbital": {"eV": 1.31, "percent_on_the_guest": 45}, "lowest_empty_orbital": {"eV": 2.3, "percent_on_the_guest": 50}}, "-1": {"nearest_atoms_Å": {"Zn": [2.64], "Se": [2.73, 2.79, 2.82]}, "guest_off_its_site_Å": 0.8, "largest_move_of_a_host_atom_Å": 0.9, "the_cell's_moment_μB": 0, "highest_filled_orbital": {"eV": 1.19, "percent_on_the_guest": 32}, "lowest_empty_orbital": {"eV": 2.9, "percent_on_the_guest": 37}}}}, "HSE06": {"moments_and_shares": "Hirshfeld's and Voronoi's, in our DFT code", "nearest_atoms_of_the_replaced_atom_Å": {"Se": [2.46, 2.46, 2.47, 2.47]}, "by_charge": {"+3": {"nearest_atoms_Å": {"Se": [2.52, 2.52, 2.53, 2.53]}, "guest_off_its_site_Å": 0.01, "largest_move_of_a_host_atom_Å": 0.22, "the_cell's_moment_μB": 0, "highest_filled_orbital": {"eV": -0.59, "percent_on_the_guest": 0}, "lowest_empty_orbital": {"eV": 1.25, "percent_on_the_guest": 18}}, "+2": {"nearest_atoms_Å": {"Se": [2.64, 2.65, 2.65, 2.65]}, "guest_off_its_site_Å": 0.0, "largest_move_of_a_host_atom_Å": 0.19, "the_cell's_moment_μB": 1, "moment_on_the_guest_μB": 0.1, "highest_filled_orbital": {"eV": 0.41, "percent_on_the_guest": 15}, "lowest_empty_orbital": {"eV": 1.25, "percent_on_the_guest": 15}}, "+1": {"nearest_atoms_Å": {"Se": [2.74, 2.74, 2.74, 2.75]}, "guest_off_its_site_Å": 0.01, "largest_move_of_a_host_atom_Å": 0.28, "the_cell's_moment_μB": 0, "highest_filled_orbital": {"eV": 0.65, "percent_on_the_guest": 13}, "lowest_empty_orbital": {"eV": 2.98, "percent_on_the_guest": 40}}, "0": {"nearest_atoms_Å": {"Se": [2.73, 2.73, 2.77, 3.19]}, "guest_off_its_site_Å": 0.76, "largest_move_of_a_host_atom_Å": 0.45, "the_cell's_moment_μB": 1, "moment_on_the_guest_μB": 0.56, "highest_filled_orbital": {"eV": 1.38, "percent_on_the_guest": 44}, "lowest_empty_orbital": {"eV": 2.77, "percent_on_the_guest": 48}}, "-1": {"nearest_atoms_Å": {"Zn": [2.66], "Se": [2.72, 2.78, 2.83]}, "guest_off_its_site_Å": 0.79, "largest_move_of_a_host_atom_Å": 0.89, "the_cell's_moment_μB": 0, "highest_filled_orbital": {"eV": 1.31, "percent_on_the_guest": 33}, "lowest_empty_orbital": {"eV": 3.51, "percent_on_the_guest": 35}}}}, "DD-RSH-CAM": {"moments_and_shares": "Hirshfeld's and Voronoi's, in our DFT code", "nearest_atoms_of_the_replaced_atom_Å": {"Se": [2.47, 2.47, 2.47, 2.47]}, "by_charge": {"+3": {"nearest_atoms_Å": {"Se": [2.51, 2.51, 2.52, 2.52]}, "guest_off_its_site_Å": 0.01, "largest_move_of_a_host_atom_Å": 0.21, "the_cell's_moment_μB": 0, "highest_filled_orbital": {"eV": -0.6, "percent_on_the_guest": 0}, "lowest_empty_orbital": {"eV": 1.88, "percent_on_the_guest": 18}}, "+2": {"nearest_atoms_Å": {"Se": [2.64, 2.64, 2.65, 2.65]}, "guest_off_its_site_Å": 0.01, "largest_move_of_a_host_atom_Å": 0.18, "the_cell's_moment_μB": 1, "moment_on_the_guest_μB": 0.09, "highest_filled_orbital": {"eV": 0.52, "percent_on_the_guest": 16}, "lowest_empty_orbital": {"eV": 1.84, "percent_on_the_guest": 16}}, "+1": {"nearest_atoms_Å": {"Se": [2.73, 2.74, 2.74, 2.74]}, "guest_off_its_site_Å": 0.01, "largest_move_of_a_host_atom_Å": 0.28, "the_cell's_moment_μB": 0, "highest_filled_orbital": {"eV": 0.8, "percent_on_the_guest": 14}, "lowest_empty_orbital": {"eV": 3.57, "percent_on_the_guest": 40}}, "0": {"nearest_atoms_Å": {"Se": [2.72, 2.72, 2.76, 3.18]}, "guest_off_its_site_Å": 0.77, "largest_move_of_a_host_atom_Å": 0.43, "the_cell's_moment_μB": 1, "moment_on_the_guest_μB": 0.56, "highest_filled_orbital": {"eV": 1.54, "percent_on_the_guest": 44}, "lowest_empty_orbital": {"eV": 3.36, "percent_on_the_guest": 48}}, "-1": {"nearest_atoms_Å": {"Zn": [2.7], "Se": [2.71, 2.76, 2.83]}, "guest_off_its_site_Å": 0.8, "largest_move_of_a_host_atom_Å": 0.84, "the_cell's_moment_μB": 0, "highest_filled_orbital": {"eV": 1.54, "percent_on_the_guest": 35}, "lowest_empty_orbital": {"eV": 4.16, "percent_on_the_guest": 35}}}}}, "structure": {"host": {"relaxed_in": "r²SCAN", "relaxed_by": "our DFT code", "cell": {"a": 5.738}, "sites": [["Mg", "1a", 0, 0, 0], ["Zn", "3c", 0, 0.5, 0.5], ["Se", "4e", 0.2562, 0.2562, 0.2562]], "starting_structure": "an ordered model of a disordered alloy, made by putting other elements into a structure from the Materials Project or the Crystallography Open Database and relaxing it with the learned potential PET-OMat"}, "defect_in_r²SCAN": {"supercell_vectors_Å": [[-5.738, -5.738, 5.738], [-5.738, 5.738, 5.738], [-5.738, 0.0, -11.475]], "the_16_nearest_atoms_from_the_guest_by_charge_Å": {"+2": [["Se", 1.6, 1.51, 1.51], ["Se", -1.6, 1.51, -1.51], ["Se", -1.6, -1.51, 1.51], ["Se", 1.6, -1.51, -1.51], ["Mg", 0.07, -2.92, 2.94], ["Mg", -0.07, -2.92, -2.94], ["Mg", -0.03, 2.95, 2.94], ["Mg", 0.03, 2.95, -2.94], ["Zn", -2.94, 0.08, 2.94], ["Zn", 2.95, 0.07, -2.95], ["Zn", 2.95, -2.94, 0.09], ["Zn", -2.96, -2.94, -0.09], ["Zn", -2.96, 2.96, 0.06], ["Zn", 2.96, 2.96, -0.06], ["Zn", 2.96, -0.07, 2.96], ["Zn", -2.96, -0.07, -2.97]], "+1": [["Se", 1.63, -1.57, -1.56], ["Se", -1.65, -1.59, 1.54], ["Se", -1.65, 1.55, -1.58], ["Se", 1.66, 1.56, 1.56], ["Zn", -2.94, 0.02, 2.91], ["Mg", 0.05, -2.93, 2.92], ["Mg", -0.01, 2.94, 2.92], ["Mg", -0.05, -2.92, -2.94], ["Zn", -2.95, 2.93, 0.01], ["Mg", 0.02, 2.94, -2.94], ["Zn", 2.94, 0.02, -2.94], ["Zn", 2.95, -2.95, 0.03], ["Zn", 2.96, 2.95, -0.04], ["Zn", 2.96, -0.04, 2.94], ["Zn", -2.96, -2.95, -0.06], ["Zn", -2.96, -0.03, -2.97]], "0": [["Se", 1.3, -2.11, -1.18], ["Se", 1.34, 1.18, 2.1], ["Se", -2.23, 1.15, -1.19], ["Se", -1.88, -1.85, 1.77], ["Mg", -0.42, 2.42, -2.43], ["Zn", 2.56, 2.49, 0.41], ["Zn", 2.55, -0.46, -2.52], ["Se", 3.88, 0.95, -0.99], ["Se", 1.05, 0.93, -3.87], ["Se", 1.07, 3.88, -0.98], ["Mg", -0.44, 2.48, 3.35], ["Mg", -0.49, -3.38, -2.47], ["Zn", -3.42, 2.48, 0.47], ["Zn", -3.43, -0.51, -2.52], ["Zn", 2.57, -0.51, 3.39], ["Zn", 2.55, -3.44, 0.46]], "-1": [["Zn", 1.86, -0.28, 1.85], ["Se", 1.21, -1.32, -2.07], ["Se", -2.23, -1.35, 0.99], ["Se", 1.42, 2.13, 1.17], ["Se", -2.14, 1.77, -2.01], ["Mg", -0.45, -2.56, 2.32], ["Zn", 2.55, -2.76, -0.6], ["Mg", -0.47, 3.28, 2.33], ["Se", 3.84, -1.21, 0.8], ["Zn", -3.47, 0.3, 2.29], ["Zn", 2.48, 3.33, -0.62], ["Se", 0.99, -1.21, 3.91], ["Zn", 2.43, 0.34, -3.45], ["Se", 1.01, -4.05, 0.83], ["Mg", -0.54, -2.58, -3.4], ["Se", -1.86, 1.59, 3.65]]}}}, "notes": {"on all the methods": ["Charges from +3 to −3 were calculated, in a supercell of 48 atoms whose images lie 9.9 Å apart. There, at one mean-value k-point, away from Γ, VASP relaxed 73 defect structures with PBEsol, and then, with r²SCAN, the best at each charge that the defect held. A relaxation stops, often at its first step in the second functional, once it is predicted to gain under 4 meV more in the first or 8 meV in the second (16 after its first step), and that gain is counted. One that runs out of steps may have up to 50 meV left. The size correction (after Kumagai and Oba) uses a static permittivity of 8.8. Of the structures in PBEsol, 40 began from random distortions, at charges of +3, +2, +1, 0, −1 and −2. Where PBEsol left other forms near the best there, the lowest few were relaxed in r²SCAN too. Last, nine in PBEsol began from the best structure of a nearby charge. That stage, with its finds carried to nearby charges, lowered the first supercell's own state by 0.14 eV at −1 and 0.09 eV at −3.", "Only the nearest neighbours are listed, so longer bonds may be left out.", "Every value leaves out spin–orbit coupling, which in r²SCAN narrows the host's gap by 0.12 eV (6%).", "The host was relaxed with its symmetry kept. On a coarser k-mesh that both codes took, VASP's gap with the supercell's PAW files differs from our DFT code's in HSE06 by −0.017 eV (−0.7%), and in DD-RSH-CAM by −0.040 eV (−1.2%).", "DD-RSH-CAM's share of exact exchange comes from the electronic permittivity in r²SCAN, and wasn't made self-consistent. Fitted to the screening in the random-phase approximation on r²SCAN's bands, its inverse range is 1.21 Å⁻¹.", "The search can still miss a lower structure. In 91 settled defects of a random sample, twelve further random starting structures at each charge that they held lowered the least energy at some Fermi level by over 0.1 eV in 11, in r²SCAN's first supercell. The median of those falls was 0.4 eV (17% of the gap), and the largest 1.9 eV. Counting unstable charges too, 27 of 424 states fell by over 0.1 eV. This record's values include no such further random structures.", "At a charge of −1 and −3, the stage with random starts replaced the search's earlier state, for a gain of under 0.5 eV. That earlier state didn't go on to any larger supercell or hybrid, where it could be the lower. ", "To scale any error here, 0.1 eV is 3.8% of this crystal's gap in HSE06. The tests and other runs of ours that the methods' notes cite mostly used earlier builds of the programs."], "on r²SCAN": ["Aligned by the mean electrostatic potential, HSE06's valence-band top lies 0.35 eV below r²SCAN's, and its conduction-band bottom 0.17 eV above r²SCAN's, whose gap is 2.12 eV with the supercell's settings. Unless it is said below, a deep level stays put while those edges move, so its depth changes by that edge's shift.", "With r²SCAN, VASP also relaxed the states that are stable or nearly so in a larger supercell, of 96 atoms whose images lie 14.1 Å apart, and corrected them likewise. That changed their energies by −0.06 eV at +3, −0.06 eV at +2, −0.06 eV at +1, −0.04 eV at 0 and +0.07 eV at −1. The results include those changes, while the structures and the relaxation that follows a capture are the first cell's. Any other charge takes the change of the nearest one that was repeated. Counting from the valence-band top, the first cell alone gave (+2/+1) at 0.40 eV; (+1/0) at 1.91 eV; (0/−1) at 2.37 eV. A still larger cell might move (0/−1) by up to as much again, either way.", "At a charge of +2, with one unpaired electron and 86% of the atoms' spin on four Se and one Sb, it has 4 Se at 2.67 Å, where Zn had 4 Se at 2.46 Å. At a charge of +1, it has 4 Se at 2.76 Å, where Zn had 4 Se at 2.46 Å. At a charge of 0, with one unpaired electron and 61% of the atoms' spin on one Sb, it has 4 Se at 2.75 to 3.18 Å, where Zn had 4 Se at 2.46 Å, and lies 0.7 Å off the site. At a charge of −1, it has 1 Zn at 2.64 Å and 3 Se at 2.73 to 2.82 Å, where Zn had 4 Se at 2.46 Å (of which 1 Se is now 3.43 Å away), and lies 0.8 Å off the site, and one Zn atom has moved 0.9 Å towards the defect's site.", "These energies put the crystal 14 meV per atom above its competing phases of other formulas, which is within the functional's error, so it is taken as level with them, which narrows the chemical potentials' range or fixes them.", "At a charge of 0 the defect can capture a hole from the valence-band top, which frees 1.94 eV. The atoms then move, by 9.3 amu^½ Å in mass-weighted distance, and give 0.75 eV to phonons, so the emission peaks at 1.20 eV. Of that relaxation, 0.11 eV is the correction for the cell's size, mostly for the ions' polarisation beyond it. The motion and its forces are only those within the cell. By the forces that set off that motion, the phonons' mean energy is 15 meV, and so the Huang–Rhys factor is 50. That makes the band 0.25 eV wide at half its height in the cold, and 0.47 eV at 300 K. The two states' parabolas cross 0.48 eV up, which is the classical barrier to capture without light. Any error in HSE06's gap passes into these energies. Stiff modes rule the phonons' mean energy, so the Huang–Rhys factor is a lower bound. In our tests of an earlier version of this method in GaN, emission peaks were 0.15 to 0.9 eV too low, or 4 to 26% of its gap.", "With the Fermi level at the valence-band top, the formation energy is 10.87 eV at a charge of −3. By these runs that charge is never stable, and in a larger cell the defect may not keep it.", "With the Fermi level less than 0.15 eV above the valence-band top its energy is below zero, so it would form until it had pushed the Fermi level back.", "At a charge of −2, where it isn't stable, the last carriers may be the band's own, which only so small a cell holds near the defect. The size correction reaches 2.4 eV in the first supercell, so the energy at a charge of +3 is less sure. The level (0/−1) lies inside r²SCAN's own conduction band, and would leave the gap if it moved with that edge to HSE06's. HSE06 often makes so wide a gap too narrow, by a few tenths of an eV or, in the widest, by over 2 eV, so levels may lie further from one edge or both than is given, and one just inside the true gap may be missed. The edges' error also passes into the formation energies of charged states, and of those with a shallow or localised carrier.", "The chemical potentials rest on energies at 0 K in r²SCAN, by our DFT code, of the elements, the host and any competing phases, each relaxed within its symmetry and searched for lower magnetic states in small cells. Those phases were picked from lists of known and predicted crystals by earlier calculations and learned potentials' estimates, so one may have been missed. Unmeasured cells that seem to be only the host with a little of the guest weren't counted.", "The potentials depend on a compound of which our lists have no measured structure. If it isn't really so stable, the defect would usually cost less."], "on HSE06": ["Our DFT code then relaxed the perfect cell and seven of the defect's structures in HSE06, on the same lattice. The perfect cell's atoms hardly moved. The valence-band top and the gap of 2.64 eV are HSE06's by our DFT code for the crystal's own cell, whose atoms were relaxed likewise, but on a k-mesh and with its symmetry kept. That hardly changed the gap.", "At each structure's end our DFT code searched for a lower electronic state, with the net spin free. The atoms were held in that search, so it can miss a state that is lower only once they have moved. For the states that count it found none more than 0.03 eV lower.", "With r²SCAN, VASP also relaxed the states that are stable or nearly so in a larger supercell, of 96 atoms whose images lie 14.1 Å apart, and corrected them likewise. That changed their energies by −0.06 eV at +3, −0.06 eV at +2, −0.06 eV at +1, −0.04 eV at 0 and +0.07 eV at −1. HSE06 wasn't run in that cell, and its energies at those charges are given the same changes. A still larger cell might move a level by up to as much again, either way. Any other charge takes the change of the nearest one that was repeated.", "As the Fermi level rises through the gap, the defect's charge goes from +3 to +2, then +1, then 0, then −1. (+3/+2) lies 0.02 eV above the valence-band top and 2.62 eV below the conduction-band bottom. (+2/+1) lies 0.45 eV above the valence-band top and 2.19 eV below the conduction-band bottom. (+1/0) lies 1.96 eV above the valence-band top and 0.68 eV below the conduction-band bottom. (0/−1) lies 2.49 eV above the valence-band top and 0.15 eV below the conduction-band bottom.", "Counting from the valence-band top, the study from r²SCAN's energies, in the same gap, has (+2/+1) at 0.39 eV; (+1/0) at 1.94 eV; (0/−1) at 2.48 eV.", "At a charge of +3, it has 4 Se at 2.53 Å, where Zn had 4 Se at 2.46 Å. At a charge of +2, with one unpaired electron and 81% of the atoms' spin on four Se and one Sb, it has 4 Se at 2.65 Å, where Zn had 4 Se at 2.46 Å. At a charge of +1, it has 4 Se at 2.74 Å, where Zn had 4 Se at 2.46 Å. At a charge of 0, with one unpaired electron and 56% of the atoms' spin on one Sb, it has 4 Se at 2.73 to 3.19 Å, where Zn had 4 Se at 2.46 Å, and lies 0.8 Å off the site. At a charge of −1, it has 1 Zn at 2.66 Å and 3 Se at 2.72 to 2.83 Å, where Zn had 4 Se at 2.46 Å (of which 1 Se is now 3.39 Å away), and lies 0.8 Å off the site, and one Zn atom has moved 0.9 Å towards the defect's site.", "The defect's own relaxation in HSE06 gained 0.01 eV at +3, 0.02 eV at +2, 0.01 eV at +1, 0.01 eV at 0, 0.02 eV at −1, 0.02 eV at −2 and 0.02 eV at −3.", "At a charge of 0 the defect can capture a hole from the valence-band top, which frees 1.96 eV. The atoms then move, by 9.4 amu^½ Å in mass-weighted distance, and give 0.79 eV to phonons, so the emission peaks at 1.17 eV. Of that relaxation, 0.11 eV is the correction for the cell's size, mostly for the ions' polarisation beyond it. The motion and its forces are only those within the cell. By the forces that set off that motion, the phonons' mean energy is 15 meV, and so the Huang–Rhys factor is 52. That makes the band 0.26 eV wide at half its height in the cold, and 0.48 eV at 300 K. The two states' parabolas cross 0.44 eV up, which is the classical barrier to capture without light. Any error in HSE06's gap passes into these energies. Stiff modes rule the phonons' mean energy, so the Huang–Rhys factor is a lower bound. This hybrid's light, as it's calculated here, wasn't checked against measurement.", "That near the valence-band top, and at so high a charge, (+3/+2) may not lie in the gap at all, given the error of the correction for the cell's size.", "HSE06 often makes so wide a gap too narrow, by a few tenths of an eV or, in the widest, by over 2 eV, so levels may lie further from one edge or both than is given, and one just inside the true gap may be missed."], "on DD-RSH-CAM": ["Our DFT code then relaxed the perfect cell and seven of the defect's structures in DD-RSH-CAM, on the same lattice. The perfect cell's atoms moved by up to 0.02 Å, which gained 0.03 eV, and the defect's structures were given the same moves beforehand. The valence-band top and the gap of 3.37 eV are DD-RSH-CAM's by our DFT code for the crystal's own cell, whose atoms were relaxed likewise, but on a k-mesh and with its symmetry kept. That widened the gap by 0.01 eV. DD-RSH-CAM's share of exact exchange falls from 100% at short range to 17% at long range, which is the inverse of the crystal's electronic permittivity, and is half way between at 0.4 Å.", "At each structure's end our DFT code searched for a lower electronic state, with the net spin free. The atoms were held in that search, so it can miss a state that is lower only once they have moved. For the states that count it found none more than 0.03 eV lower.", "With r²SCAN, VASP also relaxed the states that are stable or nearly so in a larger supercell, of 96 atoms whose images lie 14.1 Å apart, and corrected them likewise. That changed their energies by −0.06 eV at +3, −0.06 eV at +2, −0.06 eV at +1, −0.04 eV at 0 and +0.07 eV at −1. DD-RSH-CAM wasn't run in that cell, and its energies at those charges are given the same changes. A still larger cell might move a level by up to as much again, either way. Any other charge takes the change of the nearest one that was repeated.", "As the Fermi level rises through the gap, the defect's charge goes from +3 to +2, then +1, then 0, then −1. (+3/+2) lies 0.41 eV above the valence-band top and 2.96 eV below the conduction-band bottom. (+2/+1) lies 0.84 eV above the valence-band top and 2.53 eV below the conduction-band bottom. (+1/0) lies 2.31 eV above the valence-band top and 1.06 eV below the conduction-band bottom. (0/−1) lies 2.94 eV above the valence-band top and 0.43 eV below the conduction-band bottom.", "Counting from the valence-band top, the study from r²SCAN's energies, in HSE06's gap of 2.6 eV, has (+2/+1) at 0.39 eV; (+1/0) at 1.94 eV; (0/−1) at 2.48 eV. That puts (+2/+1) 2.25 eV, (+1/0) 0.70 eV and (0/−1) 0.16 eV below HSE06's conduction-band bottom.", "At a charge of +3, it has 4 Se at 2.52 Å, where Zn had 4 Se at 2.47 Å. At a charge of +2, with one unpaired electron and 82% of the atoms' spin on four Se and one Sb, it has 4 Se at 2.65 Å, where Zn had 4 Se at 2.47 Å. At a charge of +1, it has 4 Se at 2.74 Å, where Zn had 4 Se at 2.47 Å. At a charge of 0, with one unpaired electron and 56% of the atoms' spin on one Sb, it has 4 Se at 2.72 to 3.18 Å, where Zn had 4 Se at 2.47 Å, and lies 0.8 Å off the site. At a charge of −1, it has 1 Zn at 2.70 Å, 3 Se at 2.71 to 2.83 Å and 1 Mg at 3.47 Å, where Zn had 4 Se at 2.47 Å (of which 1 Se is now 3.39 Å away), and lies 0.8 Å off the site, and one Zn atom has moved 0.8 Å towards the defect's site.", "At a charge of −3 it can rearrange, but the best such structure that was found misses being stable by 0.46 eV where it comes nearest: it has 1 Zn at 2.56 Å, 1 Mg at 2.78 Å and 2 Se at 2.83 to 2.91 Å, where Zn had 4 Se at 2.47 Å (of which 2 Se are now 3.30 to 3.39 Å away), and lies 1.2 Å off the site, and one Se atom has moved 1.5 Å away from the defect's site.", "The defect's own relaxation in DD-RSH-CAM gained 0.02 eV at +3, 0.04 eV at +2, 0.02 eV at +1, 0.02 eV at 0, 0.04 eV at −1, 0.03 eV at −2 and 0.04 eV at −3.", "At a charge of 0 the defect can capture a hole from the valence-band top, which frees 2.31 eV. The atoms then move, by 9.6 amu^½ Å in mass-weighted distance, and give 0.78 eV to phonons, so the emission peaks at 1.53 eV. Of that relaxation, 0.11 eV is the correction for the cell's size, mostly for the ions' polarisation beyond it. The motion and its forces are only those within the cell. By the forces that set off that motion, the phonons' mean energy is 16 meV, and so the Huang–Rhys factor is 49. That makes the band 0.26 eV wide at half its height in the cold, and 0.48 eV at 300 K. The two states' parabolas cross 0.75 eV up, which is the classical barrier to capture without light. Any error in DD-RSH-CAM's gap passes into these energies. Stiff modes rule the phonons' mean energy, so the Huang–Rhys factor is a lower bound. This hybrid's light, as it's calculated here, wasn't checked against measurement."]}, "run_times": ["HSE06 single point, with a search for lower states, in our DFT code, 2 runs (48 atoms): 69 to 113 s each on 8 vCPUs (AMD EPYC).", "HSE06 relaxation, with a search for lower states, in our DFT code, 8 runs (48 atoms): 54 to 830 s each on 8 vCPUs (AMD EPYC, Intel Xeon).", "HSE06 band edges of the host in our DFT code (8 atoms): 8 s on 16 vCPUs (AMD EPYC).", "HSE06 relaxation of the host's own cell in our DFT code (8 atoms): 14 s on 8 vCPUs (AMD EPYC).", "HSE06 band edges of the host in our DFT code (8 atoms): 13 s on 8 vCPUs (AMD EPYC).", "DD-RSH-CAM single point, with a search for lower states, in our DFT code, 2 runs (48 atoms): 88 to 151 s each on 8 vCPUs (AMD EPYC).", "DD-RSH-CAM relaxation, with a search for lower states, in our DFT code, 8 runs (48 atoms): 108 to 714 s each on 8 vCPUs (AMD EPYC, Intel Xeon).", "DD-RSH-CAM band edges of the host in our DFT code (8 atoms): 13 s on 16 vCPUs (AMD EPYC).", "DD-RSH-CAM relaxation of the host's own cell in our DFT code (8 atoms): 32 s on 8 vCPUs (Intel Xeon).", "DD-RSH-CAM band edges of the host in our DFT code (8 atoms): 18 s on 8 vCPUs (Intel Xeon).", "HSE06 single point of a reference in our DFT code, 2 runs (2 atoms): 15 to 18 s each on 8 vCPUs (AMD EPYC).", "r²SCAN single point, with a search for lower states, in our DFT code, 5 runs (48 atoms): 40 to 179 s each on 8 vCPUs (AMD EPYC, Intel Xeon).", "r²SCAN single point of a reference in our DFT code, 2 runs (2 atoms): 4 to 7 s each on 8 vCPUs (AMD EPYC).", "G₀W₀ of the host in our DFT code (8 atoms): 21 s on 16 vCPUs (Intel Xeon).", "G₀W₀ of a doped supercell in our DFT code, 2 runs (48 atoms): 134 to 153 s each on 16 vCPUs (AMD EPYC, Intel Xeon)."]}